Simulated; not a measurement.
{"formula": "Ba2InTaO6", "space_group": "Fm-3m", "property": "band gap under pressure", "method": {"name": "r²SCAN, from cells of slightly less and more volume with the shape and atoms relaxed, at 0 K", "program": "dft", "known_error": "In our tests of r²SCAN on nine mostly stiff crystals without moments, the gap's dE/d ln V was on average 1.0 eV from the measured one and its dE/dP 7 meV per GPa, though a soft crystal's error per GPa can be many times that."}, "notes": ["The slopes leave out spin–orbit coupling, which can change them.", "The remaining notes are on the crystal's structure and ground state.", "In a wide-gap oxide of Ti, V, Nb, Ta, Mo or W, the gap in r²SCAN is typically 0 to 15% below the measured edge of absorption, by our tests."], "caution": "Some of these results are doubtful; see the notes after them.", "values": {"gap_slope_with_pressure_meV_per_GPa": 23.3, "gap_slope_with_log_volume_eV": -3.72, "least_direct_gap_slope_with_log_volume_eV": null, "hydrostatic_bulk_modulus_GPa": 160}, "structure": {"cell": {"a": 8.305}, "sites": [["Ba", "8c", 0.25, 0.25, 0.25], ["In", "4a", 0, 0, 0], ["Ta", "4b", 0.5, 0.5, 0.5], ["O", "24e", 0.2604, 0, 0]], "relaxed_in": "r²SCAN", "starting_structure": "a calculated one from the Materials Project"}, "ground_state": {"method": "r²SCAN", "program": "dft", "energy_above_hull_meV_per_atom": 0, "band_gap_eV": 4.8, "band_gap_with_spin_orbit_eV": 4.75, "magnetic_order": "none"}, "notes_on_the_results": {"notes": ["With 2% less and more volume (steps of 0.02 in ln V), and the shape and atoms relaxed, the pressure changes by +3.35 and −3.04 GPa, which is a bulk modulus of 160 GPa.", "The r²SCAN gap changes by +70 meV when squeezed and by −78 meV when stretched, so dE/d ln V is −3.72 eV and dE/dP is 23.3 meV per GPa.", "The least direct gap changes by +69 meV when squeezed and by −79 meV when stretched. Those make no single slope. The squeezed side alone gives a dE/d ln V of −3.46 eV and the stretched side −3.93, and neither counts as a result."]}, "run_times": {"this_property": ["r²SCAN relaxation in a fixed cell, 3 runs (10 atoms, 7×7×7 k-mesh): from 6 s (2 steps) to 8 s (3 steps) on 4 vCPUs (AMD EPYC), summing to 21 s.", "r²SCAN single point with band energies, 3 runs (10 atoms, 4×4×4 k-mesh, bands at 23 k-points): 5 to 6 s each on 4 vCPUs (AMD EPYC), summing to 17 s.", "Together these used 2.5 vCPU-minutes."]}}